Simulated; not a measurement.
{"formula": "U3Rh3Sb4", "space_group": "I-43d", "property": "altermagnetism and spin splitting", "method": {"name": "r²SCAN", "program": "dft", "known_error": "Its classing of a given order agreed with a second analysis for all 137 antiferromagnets in our tests, and r²SCAN overstated the largest splitting by 40% in the one metal that we set against photoemission (Yang et al., arXiv:2405.12575)."}, "notes": ["In the calculated order, spins are opposed in half of the U–U pairs at 4.52 Å and in all at 5.41 Å. The real crystal's pattern can be another.", "The remaining notes are on the crystal's structure and ground state.", "A partly filled 5f shell has several states in r²SCAN, and a calculation can end in one that is up to 0.1 eV per atom above the lowest, with another gap and another ranking of the magnetic orders. In our tests, r²SCAN's volumes for metals with moments on uranium ran from 4% too small to 7% too large.", "The moments on uranium are the spins alone, without the orbital moment, which opposes the spin and is usually as large or larger. The real moments on uranium, and their order, may be quite different, and in many such metals they vanish.", "DFT can miss strong correlation in the 5f bands of uranium, so the real states at the Fermi level may be quite different.", "r²SCAN can give a metal moments that are too large, or that the real one lacks, and can choose the wrong order."], "caution": "The crystal's structure or ground state is in some doubt; see the notes after the results.", "values": {"is_altermagnet": true, "largest_spin_moment_within_a_sphere_μB": 2.13, "wave_type": "g", "mean_splitting_in_the_top_1_eV_of_filled_states_eV": 0.011, "mean_splitting_in_the_bottom_1_eV_of_empty_states_eV": 0.017, "largest_splitting_in_those_filled_states_eV": 0.082, "largest_spin_polarisation_of_a_current_percent": 0, "is_clearly_below_other_sorts_of_order": false, "best_other_order_less_best_altermagnet_meV_per_magnetic_atom": 3.7}, "structure": {"cell": {"a": 9.674}, "sites": [["U", "12a", 0.375, 0, 0.25], ["Rh", "12b", 0.875, 0, 0.25], ["Sb", "16c", 0.0817, 0.0817, 0.0817]], "relaxed_in": "r²SCAN", "starting_structure": "a calculated one from the Materials Project"}, "ground_state": {"method": "r²SCAN", "program": "dft", "energy_above_hull_meV_per_atom": 0, "magnetic_order": "antiferromagnetic", "kind_of_order_is_decided_in_this_method": false}, "notes_on_the_results": {"notes": ["It is an altermagnet, of g-wave type. No translation or inversion takes one spin's atoms to the other's, but a glide reflection does. So the two spins' bands are split, with a sign that changes across four surfaces through Γ. Of the orders that were searched, the best that isn't an altermagnet lies within 4 meV per U of it, which is too close to rank. An order that alternates from cell to cell is no altermagnet. For each of the 3 distinct ways to double the cell, the one that is most like this order was also run, with no atom moved from this order's own relaxed structure. The lowest of those, which alternates across the (110) planes, lies 4.6 meV per U higher. The energy that is given for the best other order counts the lowest of the doubled cells too.", "The splittings leave out spin–orbit coupling, and are between each band and the same band of the other spin at its k-point. A mean splitting is over a mesh of 251 k-points that is skewed to keep off the planes where symmetry allows no splitting. The largest splitting found in the top 1 eV of the filled states is 0.082 eV, between −0.07 and +0.02 eV from the Fermi level, at a point near k = (0.41, 0.34, 0.23). Bands are paired in order of energy, which understates a splitting where they cross. By its symmetry, a current is unpolarised in every direction. Here k is in the reciprocal axes of the conventional cell.", "The remaining notes are on the crystal's structure and ground state.", "The magnetic order is undecided, since the lowest states are too close to rank with confidence.", "In its magnetic order, a distortion strains the crystal by up to 0.3% and shifts atoms by up to 0.02 Å, which is averaged out in the structure that is given."]}, "run_times": {"this_property": ["r²SCAN single point with band energies (20 atoms, 6×6×6 k-mesh, bands at 125 k-points, spin-polarised): 3.9 min on 16 vCPUs (AMD EPYC).", "r²SCAN single point, 4 runs (spin-polarised): from 88 s (20 atoms, 128 k-points) to 16 min (40 atoms, 64 k-points) on 16 vCPUs (AMD EPYC), summing to 45 min.", "Together these used 13 vCPU-hours."]}}